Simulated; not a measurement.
{"property": "how strain changes a hop's barrier", "host": "zinc-blende ZnS", "formula": "ZnS", "defect": "Be on a site of Zn paired with a vacancy of Zn", "symbol": "Be_Zn–v_Zn", "method": "Plane-wave PAW DFT, in a supercell of 256 sites with one k-point away from Γ, Gaussian smearing of 0.01 eV and no symmetry, at 0 K and without vibrations, dispersion or spin–orbit coupling. The starts are the lowest form and the highest saddle of the lowest path for long-range travel that a search with elastic bands had found in r²SCAN, without strain and with an older build. That path keeps the vacancy within 5.3 Å of the guest. r²SCAN relaxed the atoms to 0.005 eV/Å without strain, and to 0.01 at each strain of the series. The saddle, to twice those forces, came from a minimum-mode search that tested its curvature and order once but not its ends, and was mostly followed by relaxations across that mode and our own Newton steps along it. HSE06 and PBEsol each moved the atoms again, without strain. Each method has its own lattice and elastic constants, and its cutoff's middle is 450 eV in r²SCAN, 390 eV in HSE06 and 390 eV in PBEsol. Each relaxed cell was searched for lower electronic states. A strained one starts from the unstrained structure and magnetic order, so another form may come lower under strain. Dipoles come from the stress less the perfect supercell's, averaged over the defect's own symmetry. Charged formation energies have Kumagai and Oba's correction, with r²SCAN's static permittivity and its slope in the strain. Their dipoles take the band edge's own slope, in place of the program's estimated offset. A barrier is a plain difference of energies.", "known_error": "This kind missed its check against measurements. The main methods missed five measured migration volumes, all small, by 93% of their mean size on average. Only one was in a host with a gap, germanium, where r²SCAN has the right sign but over twice the size. No saddle's anisotropy was checked. A migration volume can depend on the supercell's size, mostly in oxides and Ge. In r²SCAN a larger supercell changed 13 of 77 migration volumes by over 10% and 0.5 Å³, with a median of 19% among those. Ten of them were among the 32 in oxides, and two among the five in Ge.", "definitions": "Strain and stress are positive in tension. The conventional cell's a lies along x and its b in the plane of x and y, and tensors are listed as xx, yy, zz, yz, xz and xy. The elastic dipole is minus the formation energy's slope in the strain, with the atoms' chemical potentials fixed. The relaxation volume is that energy's slope in the pressure, where 1 Å³ is 6.24 meV/GPa. It's the crystal's change of volume at a fixed number of sites. An atom's listed neighbours are only its nearest, and may leave out bonds that are over about a tenth longer. So these volumes and the series leave out the new site that a vacancy's atom may take elsewhere, which its formation volume and enthalpy would include. A charged defect's values depend on where its electrons go, and have the Fermi level tied to the valence band's top unless they name the conduction band. Where a strain splits either edge, dipoles and slopes take its mean. The barrier is the saddle's energy over the lowest form's, which needn't lie beside it, and leaves out the defect's formation. The migration dipole is the saddle's less the mean over the lowest form's orientations, and a positive migration volume means that pressure raises the barrier. Under biaxial strain the crystal is a film on the named plane with a free face, and under uniaxial stress a bar along the named direction with free sides, both by linear elasticity. Slopes are for the printed orientation under each equivalent plane or direction. The series takes at each sign the one that lowers the energy most, as if the defect could turn, and does so for the form and the saddle separately, so it gives the easiest copy of this hop, which needn't be enough for long-range travel. The barrier's slopes hold only while a strain splits the lowest form's orientations by less than kT.", "notes": ["This charge needn't be the stable one at a given Fermi level."], "host_crystal": {"space_group": "F-43m", "a_b_c_Å": {"r²SCAN": [5.39, 5.39, 5.39], "HSE06": [5.425, 5.425, 5.425], "PBEsol": [5.357, 5.357, 5.357]}, "volume_per_atom_Å3": {"r²SCAN": 19.58, "HSE06": 19.96, "PBEsol": 19.21}, "bulk_modulus_GPa": {"r²SCAN": 79, "HSE06": 75, "PBEsol": 79}, "elastic_constants_in_r²SCAN_GPa": {"C11": 107, "C12": 64, "C44": 50}, "band_gap_eV": {"r²SCAN": 2.71, "HSE06": 3.28, "PBEsol": 2.09}, "gap_under_pressure_meV_per_GPa": {"r²SCAN": 58.5, "HSE06": 63.2, "PBEsol": 54.6}}, "lowest_form": {"charge": -2, "net_spin_μB": 0, "structure_in_r²SCAN": {"point_group_within_0.04_Å": "m", "in_words": "One Be has 4 S at 2.06 to 2.19 Å, and lies on a site of Zn, which in the perfect crystal has 4 neighbours at a mean 2.33 Å. A site of Zn, which in the perfect crystal has 4 neighbours at a mean 2.33 Å, is empty, with 3 S at 2.24 Å and 1 S at 2.39 Å from its middle.", "nearest_atoms_Å": ["Be 1.34 -1.34 -0.03", "S 0.12 -0.12 -1.17", "S 2.63 -2.63 -1.22", "S 0.11 -2.60 1.27", "S 2.60 -0.11 1.27", "S -2.63 2.63 -1.26", "S -2.64 0.05 1.31", "S -0.05 2.64 1.31"]}, "Bader_charges_and_volumes_in_r²SCAN": "Be +1.68 e and 2.1 Å³; the perfect host's S -0.97 e and 26.1 Å³; the perfect host's Zn +0.97 e and 13.1 Å³", "elastic_dipole_eV": {"r²SCAN": [-9.4, -9.4, -10.2, 0.2, -0.2, -0.4], "HSE06": [-8.7, -8.7, -9.6, 0.2, -0.2, -0.5], "PBEsol": [-10.4, -10.4, -11.1, 0.2, -0.2, -0.4]}, "relaxation_volume_Å3": {"r²SCAN": -19.6, "HSE06": -19.2, "PBEsol": -21.6}, "relaxation_volume_with_the_Fermi_level_at_the_conduction_band_Å3": {"r²SCAN": -38.4, "HSE06": -39.5, "PBEsol": -39.1}}, "saddle": {"charge": -2, "net_spin_μB": 0, "structure_in_r²SCAN": {"point_group_within_0.04_Å": "1", "in_words": "One Be lies between the sites, with 2 S at 1.95 to 2.08 Å. A site of Zn, which in the perfect crystal has 4 neighbours at a mean 2.33 Å, is empty, with 4 S at 2.21 to 2.31 Å from its middle. A site of Zn, which in the perfect crystal has 4 neighbours at a mean 2.33 Å, is empty, with 4 S at 2.21 to 2.42 Å from its middle.", "nearest_atoms_Å": ["Be -0.47 -0.18 0.27", "S 0.23 -0.01 -1.54", "S -2.33 0.00 1.19", "S 0.16 -2.37 1.15", "S 0.20 2.62 1.18", "S 2.88 -2.55 -1.43", "S -2.41 2.72 -1.44", "S 2.87 0.06 1.20"]}, "Bader_charges_and_volumes_in_r²SCAN": "Be +1.69 e and 2.6 Å³", "elastic_dipole_eV": {"r²SCAN": [-7.1, -8.8, -5.2, 1.0, 1.7, 1.6], "HSE06": [-6.2, -7.9, -4.4, 1.1, 1.8, 1.5], "PBEsol": [-9.0, -10.6, -6.7, 0.9, 1.3, 1.5]}, "relaxation_volume_Å3": {"r²SCAN": -14.3, "HSE06": -13.2, "PBEsol": -17.8}, "relaxation_volume_with_the_Fermi_level_at_the_conduction_band_Å3": {"r²SCAN": -33.0, "HSE06": -33.5, "PBEsol": -35.3}}, "hop": {"largest_moves_between_its_ends": "Be by (-2.6, 2.6, 0.0) Å", "barrier_eV": {"r²SCAN": 1.65, "HSE06": 1.69, "PBEsol": 1.65}, "migration_dipole_eV": {"r²SCAN": [2.6, 0.9, 4.5, 1.0, 1.7, 1.6], "HSE06": [2.8, 1.1, 4.6, 1.1, 1.8, 1.5], "PBEsol": [1.7, 0.0, 3.9, 0.9, 1.3, 1.5]}, "migration_volume_Å3": {"r²SCAN": 5.4, "HSE06": 6.0, "PBEsol": 3.8}, "slopes_of_the_barrier": {"meV_per_%_of_biaxial_strain": {"(0 0 1)": {"r²SCAN": 19, "HSE06": 15, "PBEsol": 31}, "(0 1 0)": {"r²SCAN": -60, "HSE06": -61, "PBEsol": -56}, "(1 0 0)": {"r²SCAN": -23, "HSE06": -23, "PBEsol": -19}}, "meV_per_%_of_strain_under_uniaxial_stress": {"[1 1 0]": {"r²SCAN": -5, "HSE06": -7, "PBEsol": 1}, "[1 -1 0]": {"r²SCAN": 25, "HSE06": 22, "PBEsol": 31}, "[1 0 -1]": {"r²SCAN": -15, "HSE06": -14, "PBEsol": -16}, "[0 1 1]": {"r²SCAN": -22, "HSE06": -23, "PBEsol": -19}, "[0 1 -1]": {"r²SCAN": -2, "HSE06": -1, "PBEsol": -1}, "[1 0 1]": {"r²SCAN": -47, "HSE06": -48, "PBEsol": -41}}}, "classical_rates_with_an_assumed_prefactor_of_1e13_per_s": {"at_400_°C": {"log10_of_hops_per_s": {"r²SCAN": 0.6, "HSE06": 0.3, "PBEsol": 0.6}, "factor_at_1_GPa_of_pressure": {"r²SCAN": 0.56, "HSE06": 0.52, "PBEsol": 0.67}, "range_of_the_methods_in_decades": 0.3}}}, "agreement_of_the_methods": "Each of the defect's volumes and slopes has 3 methods. Of the 12 that aren't close to zero, they agree on every sign, and their range is a median 17% of the largest size.", "series_in_r²SCAN": {"hydrostatic_pressure": {"volume_change_%": [-1.5, 0.0, 1.5], "pressure_GPa": [1.22, 0.0, -1.14], "lowest_form": {"mean_distance_from_Be_to_its_4_nearest_S_Å": [2.145, 2.157, 2.169], "mean_distance_from_an_empty_site_of_Zn_to_its_neighbours_Å": [2.237, 2.277, 2.316]}, "saddle": {"mean_distance_from_Be_to_its_2_nearest_S_Å": [2.017, 2.015, 2.012], "mean_distance_from_an_empty_site_of_Zn_to_its_neighbours_Å": [2.247, 2.277, 2.308]}, "barrier_eV": [1.691, 1.655, 1.613]}, "biaxial_strain_on_(0 0 1)_unless_another_is_named": {"strain_%": [-2.0, -1.0, 0.0, 1.0, 2.0], "stress_GPa": [-2.03, -0.98, 0.0, 0.92, 1.78], "volume_change_per_unit_strain": 0.8, "lowest_form": {"plane": ["(0 1 0)", "(0 1 0)", null, "(0 0 1)", "(0 0 1)"], "mean_distance_from_Be_to_its_4_nearest_S_Å": [2.143, 2.15, 2.157, 2.162, 2.168], "mean_distance_from_an_empty_site_of_Zn_to_its_neighbours_Å": [2.24, 2.259, 2.277, 2.302, 2.325]}, "saddle": {"plane": ["(0 0 1)", "(0 0 1)", null, "(0 1 0)", "(0 1 0)"], "mean_distance_from_Be_to_its_2_nearest_S_Å": [2.041, 2.027, 2.015, 2.032, 2.05], "mean_distance_from_an_empty_site_of_Zn_to_its_neighbours_Å": [2.241, 2.258, 2.277, 2.29, 2.306]}, "barrier_eV": [1.609, 1.636, 1.655, 1.602, 1.542]}, "uniaxial_stress_along_[1 1 0]_unless_another_is_named": {"strain_%": [-1.0, 0.0, 1.0], "stress_GPa": [-0.99, 0.0, 0.96], "volume_change_per_unit_strain": 0.41, "lowest_form": {"direction": ["[0 1 -1]", null, "[1 -1 0]"], "mean_distance_from_Be_to_its_4_nearest_S_Å": [2.154, 2.157, 2.159], "mean_distance_from_an_empty_site_of_Zn_to_its_neighbours_Å": [2.268, 2.277, 2.291]}, "saddle": {"direction": ["[1 -1 0]", null, "[1 0 1]"], "mean_distance_from_Be_to_its_2_nearest_S_Å": [2.021, 2.015, 2.019], "mean_distance_from_an_empty_site_of_Zn_to_its_neighbours_Å": [2.266, 2.277, 2.286]}, "barrier_eV": [1.633, 1.655, 1.616]}}, "run_times": ["r²SCAN relaxation and search for lower states of the perfect supercell, in the DFT code (256 atoms): 191 s on 32 vCPUs (AMD EPYC).", "r²SCAN relaxation and search for lower states, in the DFT code (255 atoms): 304 s on 32 vCPUs (Intel Xeon 6975P-C).", "r²SCAN relaxations and searches for lower states under strain of the perfect supercell, in the DFT code, 6 runs (256 atoms): 303 to 923 s each on 32 vCPUs (AMD EPYC, AMD EPYC 9755, Intel Xeon).", "r²SCAN relaxations and searches for lower states under strain, in the DFT code (255 atoms): 1,697 s on 32 vCPUs (Intel Xeon 6975P-C).", "r²SCAN saddle search and search for lower states, in the DFT code (255 atoms): 1,026 s on 32 vCPUs (Intel Xeon 6975P-C).", "r²SCAN saddle searches and searches for lower states under strain, in the DFT code (255 atoms): 2,274 s on 32 vCPUs (AMD EPYC 9755).", "HSE06 relaxation and search for lower states of the perfect supercell, in the DFT code (256 atoms): 50 s on one H200.", "HSE06 relaxation and search for lower states, in the DFT code (255 atoms): 57 s on one H100.", "HSE06 saddle search and search for lower states, in the DFT code (255 atoms): 70 s on one H100.", "PBEsol relaxation and search for lower states of the perfect supercell, in the DFT code (256 atoms): 278 s on 16 vCPUs (Intel Xeon).", "PBEsol relaxation and search for lower states, in the DFT code (255 atoms): 326 s on 16 vCPUs (Intel Xeon 6975P-C).", "PBEsol saddle search and search for lower states, in the DFT code (255 atoms): 1,272 s on 16 vCPUs (Intel Xeon Platinum 8175M)."]}